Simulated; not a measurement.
{"formula": "ZrV3O9", "space_group": "Cc", "property": "orbital make-up of the electronic states", "method": {"name": "r²SCAN+U (U = 1 eV on V), with Löwdin's projections of the states", "program": "our DFT code", "known_error": "In our tests on eleven compounds of Cr to Ni, VASP's U, which acts on other orbitals than our DFT code's, gave the d states 1 to 9 points more of the valence edge, in one made the lowest empty state another band's, and moved the d states' centre up by up to 0.4 eV and the anion's p down by up to 0.6 in the five where those were compared, while another choice of orbitals often changes a share by 10 to 60% of itself."}, "notes": ["Our DFT code projects the states on free atoms' orbitals, made orthogonal by Löwdin's method, and our own script averages over energy, so counts and shares are approximate.", "A shell's centre is the mean energy of the middle 80% of its filled states, over all its element's atoms, and its marks are the means around their 10% and 90% points. Its count includes its share of the bonds, so a formally empty shell has one too.", "What a shell has below the lowest energy that is counted, as in the 2s bands of N, O and F, is left out, so its count can be short.", "Energies are from the valence-band top, and states are counted down to −12 eV. A shell may have gaps between its marks, so its centre is a mean and needn't be a level. Weight in a distant band can pull a mark far out, and the centre too.", "The U lowers the filled states of the shell that it acts on and raises the empty ones, so these figures depend on its size.", "The shares of the highest filled and the lowest empty state are means over any states that are degenerate with them. Those within 0.3 eV can differ, since a flatter band nearby can outweigh that state.", "The rest of the states lies in shells that aren't named, such as most elements' outer s, or in no orbital, as between the atoms. Most metals' empty p shells aren't projected on, so their neighbours' counts and shares take in part of that weight.", "The remaining notes are on the crystal's structure and ground state.", "r²SCAN+U can choose the wrong magnetic order, or give one to a crystal that really has none.", "A U can give moments to a compound with one d electron that really has none, as it does the metal SrVO₃, and VO₂, whose ions really pair."], "caution": "The crystal's structure or ground state is in some doubt; see the notes after the results.", "values": {"filled_shells": {"Zr 4d": {"electrons_per_atom": 1.7, "centre_eV": -5.22, "lower_mark_eV": -6.3, "upper_mark_eV": -3.5}, "V 3d": {"electrons_per_atom": 2.9, "centre_eV": -5.18, "lower_mark_eV": -6.3, "upper_mark_eV": -2.1}, "O 2p": {"electrons_per_atom": 4.8, "centre_eV": -4.34, "lower_mark_eV": -6.2, "upper_mark_eV": -2.7}}, "shares_within_0.3_eV_of_the_valence_band_top_percent": {"V 3d": 72, "O 2p": 23, "Zr 4d": 2, "the rest": 3}, "shares_within_0.3_eV_of_the_conduction_band_bottom_percent": {"V 3d": 72, "Zr 4d": 13, "O 2p": 13, "the rest": 1}, "shares_of_the_highest_filled_state_percent": {"V 3d": 69, "O 2p": 26, "Zr 4d": 1, "the rest": 4}, "shares_of_the_lowest_empty_state_percent": {"V 3d": 74, "Zr 4d": 17, "O 2p": 8}, "other_spins_edge_below_the_valence_band_top_eV": 2.41, "other_spins_edge_above_the_conduction_band_bottom_eV": 0.29, "top_and_bottom_have_opposite_spins": false}, "structure": {"cell": {"a": 14.614, "b": 7.177, "c": 10.494, "beta": 126.59}, "sites": [["Zr", "4a", 0, 0.2435, 0], ["V", "4a", 0.129, 0.4064, 0.8186], ["V", "4a", 0.2542, 0.0427, 0.7554], ["V", "4a", 0.3637, 0.3983, 0.6741], ["O", "4a", 0.0266, 0.3528, 0.8423], ["O", "4a", 0.0914, 0.4563, 0.1613], ["O", "4a", 0.145, 0.0805, 0.1013], ["O", "4a", 0.2009, 0.1934, 0.822], ["O", "4a", 0.2461, 0.4896, 0.5034], ["O", "4a", 0.3241, 0.1718, 0.6957], ["O", "4a", 0.3489, 0.1059, 0.3998], ["O", "4a", 0.4028, 0.4698, 0.3316], ["O", "4a", 0.4698, 0.3779, 0.655]], "relaxed_in": "r²SCAN+U (U = 1 eV on V)", "starting_structure": "a calculated one from the Alexandria database"}, "ground_state": {"method": "r²SCAN+U", "program": "our DFT code", "energy_above_hull_meV_per_atom": 49, "magnetic_order": "ferromagnetic", "kind_of_order_is_decided_in_this_method": false}, "notes_on_the_results": {"notes": ["The remaining notes are on the crystal's structure and ground state.", "The magnetic order is undecided, since the lowest states are too close to rank with confidence.", "The electrons with a U may settle in several states, and this is the lowest that a search found in this cell."]}, "run_times": {"this_property": ["Our DFT code, r²SCAN+U single point with density of states (26 atoms, 5×5×5 k-mesh, 9×9×9 k-mesh for the density of states, spin-polarised): 11 min on 16 vCPUs (AMD EPYC)."]}}